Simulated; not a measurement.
{"formula": "La3AsO6", "space_group": "Cmc2_1", "property": "second-order optical susceptibility", "method": {"name": "r²SCAN perturbation theory to third order, for the electrons at low frequency with the ions held", "program": "The DFT code, with our own scripts for the figures over directions", "known_error": "In our tests on 17 crystals with gaps over 1.5 eV in r²SCAN, a main entry was typically 15% from the one measured with infrared light and at worst 3 times it, in NaNO₂, and small entries were far rougher."}, "notes": ["The response has local fields but no excitons, and keeps r²SCAN's own gap, which is about 3.6 eV on its k-mesh, though a mesh can miss the band edges.", "d is half of χ⁽²⁾, in Voigt's notation with x, y and z along a, b and c. Symmetry, and Kleinman's at low frequency, gives the entries that aren't listed, and all change sign in the inverted crystal.", "A powder's d is Kurtz and Perry's root mean square over orientations, which ignores phase matching. The largest d is a size, without its sign.", "Miller's ratio is the powder's d over the cube of the mean linear susceptibility.", "The remaining notes are on the crystal's structure and ground state.", "The gap in r²SCAN is typically 20 to 30% too narrow, by our tests."], "caution": "Some of these results are doubtful; see the notes after them.", "structure": {"cell": {"a": 9.345, "b": 11.714, "c": 6.206}, "sites": [["La", "4a", 0, 0.0998, 0], ["La", "8b", 0.197, 0.3913, 0.0396], ["As", "4a", 0, 0.3267, 0.5965], ["O", "4a", 0, 0.2814, 0.1247], ["O", "4a", 0, 0.4549, 0.7615], ["O", "8b", 0.1455, 0.2498, 0.7169], ["O", "8b", 0.1626, 0.0107, 0.2707]], "relaxed_in": "r²SCAN", "starting_structure": "a calculated one from the Alexandria database"}, "values": {"powder_d_pm_per_V": 2.96, "largest_d_with_pump_and_harmonic_polarised_alike_pm_per_V": 7.28, "light_polarised_for_that_d": "along c", "d_pm_per_V": {"d33": -7.28, "d31": 0.88, "d32": 0.78}, "refractive_indices_for_light_polarised": {"along a": 2.022, "along b": 2.018, "along c": 1.979}, "miller_ratio_pm_per_V": 0.107}, "ground_state": {"method": "r²SCAN", "program": "dft", "energy_above_hull_meV_per_atom": 43, "magnetic_order": "none"}, "notes_on_the_results": {"notes": ["A vibration at Γ is imaginary, at 43i cm⁻¹, so in r²SCAN the crystal would distort, unless zero-point motion or heat holds it. The values are for the structure as it stands."]}, "run_times": {"this_property": ["r²SCAN DFPT Raman tensors and χ⁽²⁾ with their ground state (20 atoms, 3×3×3 k-mesh, further k-points of its own for the field's response): 2.0 min on 16 vCPUs (Intel Xeon)."]}}